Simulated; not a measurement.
{"formula": "DyNiBi", "space_group": "F-43m", "property": "lattice thermal conductivity", "of": {"temperature_K": 300}, "method": {"name": "the phonons' Boltzmann equation with three-phonon, four-phonon and isotope scattering, and wave-like tunnelling between branches, on forces from r²SCAN", "program": "Our DFT code, phono3py 4.13 and FourPhonon 1.3, with our own scripts for the force constants", "known_error": "In our test of r²SCAN near 300 K on 44 crystals that are bonded in three dimensions, it lay typically 13% above single crystals' measured values and 50% above polycrystals', and one in ten was off by a factor of 2."}, "notes": ["The conductivity is a mean over directions, for the perfect lattice as it is at 0 K, whether or not that survives to this temperature.", "The force constants were fitted to the forces in 78 randomly displaced supercells, with Born charges found by perturbation theory in our DFT code with r²SCAN.", "The strongest bonds set the cubic forces' share, which says little of a loosely held atom.", "The carriers' medians are weighted by the heat that each mode carries, and that of the free path needn't be the product of the other two. These medians follow whichever modes still carry the heat, so more scattering can raise them.", "Branches are counted from the lowest at each wavevector.", "The phonons' mesh has 4,913 wavevectors, and a listed mode's share of the heat is that of all its equivalent wavevectors together. The modes nearest Γ also stand for the longer waves that the mesh misses, so their shares, and those of the lowest frequencies, depend on the mesh.", "Tunnelling between branches is in the conductivity, and is left out of the shares of the heat and of the medians.", "The grains' walls are taken to scatter every phonon.", "The crystal is taken as perfectly ordered, and any mixing of its elements on one kind of site, as in a solid solution, would usually lower the conductivity, and greatly if their masses differ widely.", "The 4f levels of Dy, which scatter phonons and hold heat in a real crystal, are left out.", "Wavevectors q are in the reciprocal axes of the conventional cell.", "The vibrations are calculated without spin–orbit coupling, which can shift them with such heavy atoms.", "Our tests of these vibrations against measurement had no crystal with a partly filled 4f shell in the core.", "The remaining notes are on the crystal's structure and ground state.", "Dy is calculated as trivalent, with its 4f electrons held in the core, so their moment and levels are left out. Its PAW file is pslibrary's, regenerated with an added f projector that was set by agreement with VASP.", "Without spin–orbit coupling, the gap in r²SCAN of a compound of Pb, Bi or Po can be far wider than the real one, as it is in PbTe and Bi₂Te₃.", "The ground state's values with spin–orbit coupling are our DFT code's without it, plus the changes that VASP finds in r²SCAN, since our DFT code can't add it with our PAW files that hold 4f electrons in the core."], "caution": "The crystal's structure or ground state is in some doubt; see the notes after the results.", "structure": {"cell": {"a": 6.428}, "sites": [["Dy", "4a", 0, 0, 0], ["Ni", "4c", 0.25, 0.25, 0.25], ["Bi", "4b", 0.5, 0.5, 0.5]], "relaxed_in": "r²SCAN", "starting_structure": "a calculated one from the Materials Project"}, "values": {"conductivity_W_per_m_K": 10, "isotopically_pure_conductivity_W_per_m_K": 11, "conductivity_in_100_nm_grains_W_per_m_K": 7.0, "frequency_below_which_heat_is_carried_in_100_nm_grains_cm-1": {"50%": 76, "90%": 121}, "percent_of_heat_by_the_lowest_three_branches_in_100_nm_grains": 76, "lattice_thermal_diffusivity_mm2_per_s": 5.8, "isochoric_heat_capacity_MJ_per_m3_K": 1.81, "heat_carriers": {"median_free_path_nm": 33, "median_speed_km_per_s": 2.0, "median_lifetime_ps": 16, "percent_of_heat_capacity_that_carries_half_the_heat": 4.5}, "frequency_below_which_heat_is_carried_cm-1": {"50%": 67, "90%": 119}, "percent_of_heat_by_frequency_cm-1": {"0 to 20": 9, "20 to 40": 17, "40 to 60": 16, "60 to 80": 22, "80 to 100": 16, "100 to 120": 10, "120 to 140": 8, "over 140": 2}, "percent_of_heat_by_branch": {"1": 22, "2": 26, "3": 34, "4": 11, "5": 4, "6": 3, "7 to 9": 1}, "modes_that_carry_the_most_heat": [{"branch": 3, "at": "q = (1/17, 1/17, 1/17)", "equivalent_wavevectors": 8, "frequency_cm-1": 20, "speed_km_per_s": 3.7, "lifetime_ps": 250, "percent_of_heat": 6.2}, {"branch": 3, "at": "q = (2/17, 0, 0)", "equivalent_wavevectors": 6, "frequency_cm-1": 25, "speed_km_per_s": 4.1, "lifetime_ps": 91, "percent_of_heat": 1.9}, {"branch": 3, "at": "q = (3/17, 1/17, 1/17)", "equivalent_wavevectors": 24, "frequency_cm-1": 40, "speed_km_per_s": 3.9, "lifetime_ps": 32, "percent_of_heat": 1.8}, {"branch": 2, "at": "q = (3/17, 1/17, 1/17)", "equivalent_wavevectors": 24, "frequency_cm-1": 23, "speed_km_per_s": 2.3, "lifetime_ps": 82, "percent_of_heat": 1.7}, {"branch": 1, "at": "q = (2/17, 2/17, 0)", "equivalent_wavevectors": 12, "frequency_cm-1": 18, "speed_km_per_s": 2.0, "lifetime_ps": 200, "percent_of_heat": 1.6}, {"branch": 1, "at": "q = (3/17, 1/17, 1/17)", "equivalent_wavevectors": 24, "frequency_cm-1": 22, "speed_km_per_s": 2.1, "lifetime_ps": 98, "percent_of_heat": 1.6}, {"branch": 3, "at": "q = (5/17, 3/17, 1/17)", "equivalent_wavevectors": 48, "frequency_cm-1": 68, "speed_km_per_s": 3.4, "lifetime_ps": 19, "percent_of_heat": 1.5}, {"branch": 3, "at": "q = (2/17, 2/17, 0)", "equivalent_wavevectors": 12, "frequency_cm-1": 33, "speed_km_per_s": 3.7, "lifetime_ps": 44, "percent_of_heat": 1.2}], "heat_capacity_weighted_anharmonic_linewidth_percent_of_frequency": 0.75, "cubic_forces_at_classical_thermal_displacements_percent_of_harmonic": 15, "four_phonon_percent_of_heat_carrying_phonons_scattering": 7, "tunnelling_percent_of_conductivity": 1}, "ground_state": {"method": "r²SCAN", "program": "our DFT code", "energy_above_hull_meV_per_atom": 0, "magnetic_order_without_4f_moments": "none"}, "notes_on_the_results": {"notes": ["The conductivity would be 9% higher without four-phonon scattering, and 3% lower in the relaxation-time approximation.", "Our own correction for the longest sound waves, which phono3py's mesh samples poorly, gives 5% of the conductivity.", "By the fitted force constants, the lowest optical mode at Γ is 134 cm⁻¹, with 49% of its kinetic energy on Bi and 48% on Dy; and the lowest mode of the waves that double the cell, at X, is 67 cm⁻¹, moving the atoms mostly along the wavevector, with 54% of its kinetic energy on Bi and 46% on Dy. A mode can be low because its atoms are heavy, so these shares needn't show which atom is held most loosely.", "A separate calculation of its harmonic spectrum, by frozen waves, found no imaginary mode at its own wavevectors.", "The remaining notes are on the crystal's structure and ground state.", "The ground state's band edges weren't searched for again with spin–orbit coupling, so its gap with that may be too wide."]}, "run_times": {"this_property": ["Drawing of randomly displaced supercells: 1 s on 4 vCPUs (Intel Xeon).", "Our DFT code, r²SCAN single point, 82 runs: from 15 s (21 atoms, 54 k-points) to 82 s (30 atoms, 80 k-points) on 16 vCPUs, summing to 45 min.", "Our DFT code, r²SCAN DFPT permittivity and Born charges with their ground state (3 atoms, 7×7×7 k-mesh, 10×10×10 non-uniform k-mesh for the field's response in a reduced basis): 85 s on 4 vCPUs (AMD EPYC).", "phono3py and FourPhonon, phonon Boltzmann transport with three-phonon scattering and randomly sampled four-phonon processes, after a fit of force constants to given forces (3 atoms, 4,913 three-phonon q-points): 82 s on 16 vCPUs (Intel Xeon).", "Together these used 12 vCPU-hours."]}}